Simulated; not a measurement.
{"material": "amorphous SiO₂/largely crystalline HfO₂ with an oxide layer of 75% Sn and 25% Na", "family": "dipole layers between amorphous silica and largely crystalline hafnia", "design": {"dopant": "Na", "codopant": "Sn", "share": 75}, "added_cations_1e14_per_cm2": {"Na": 1.81, "Sn": 5.44}, "method": "Learned potentials made this structure. NEP89 quenched the two films, and PET-MAD relaxed them, and then, with every mass set to 25 u, melted the middle of the stack at 5000 K, held it at 3200 K for 4.5 ps, cooled it to 1400 K in 9 ps and then to 100 K, and relaxed it. r²SCAN at 500 eV (PAW, Γ point, dipole correction) then relaxed it for up to 12 steps, towards 0.12 eV/Å. Atoms tagged 0 stayed where the potentials put them, and those tagged 2 moved as one body. The undoped stacks' and crystalline oxides' values were calculated beforehand in the DFT code, with the same PAW files. A threshold shift is the vacuum step of a blank, which is the same stack with a layer of HfO₂, less this stack's.", "check_against_measurements": "This method missed its check: for six elements, differences between mean shifts were 0.32 V off, where 0.25 was allowed and predicting no change gives 0.44. That supports a large change's direction, and not its size. The other quantities are unchecked. No measured shift was compared for Na. No measured shift was compared for Sn.", "limits": "There is no silicon channel, gate metal or fixed charge, and the layer was put at the interface by hand. The potentials have no explicit long-range electrostatics. PET-MAD's energies favour large dipoles more than r²SCAN's do, so it probably exaggerates differences between layers. The slab's free faces can set its gap. The melt's height is fixed by an assumed volume for each oxide, which the added thickness mostly repeats.", "note": "This is one small glass. Its step scatters from glass to glass by 0.6 to 1.2 V, depending on the layer, so only the mean of many is a prediction. A state's shares are as the DFT code divides it among the atoms, and another division would give other shares.", "zero_of_the_shifts": "The blank only adds HfO₂ to HfO₂, which should shift nothing, yet its vacuum step lies 0.26 ± 0.05 V from that of the stack with no layer, for an unknown cause. So the zero of these shifts is unsure by about that much, and those from the blank were mostly more negative than the measured ones.", "threshold_shift_of_all_cells_V": {"mean": -0.454, "standard_error": 0.077, "cells": 123, "mean_from_the_stack_with_no_layer": -0.196}, "r2SCAN": {"vacuum_step_hafnia_less_silica_eV": -0.422, "slab_gap_eV": 2.298, "highest_filled_state_shares": {"Si": 0.0, "O": 0.94, "Hf": 0.05, "Sn": 0.01, "Na": 0.0}, "lowest_empty_state_shares": {"Si": 0.04, "O": 0.58, "Hf": 0.01, "Sn": 0.35, "Na": 0.01}, "threshold_shift_V": -0.844, "largest_force_left_eV_per_angstrom": 0.151, "dopants": {"Na": {"effective_coordination_number": 5.08, "oxygen_bond_angstrom": 2.492, "share_of_its_oxygens_on_Si": 0.64, "share_of_its_oxygens_on_Hf": 0.27}, "Sn": {"effective_coordination_number": 4.77, "oxygen_bond_angstrom": 2.003, "share_of_its_oxygens_on_Si": 0.5, "share_of_its_oxygens_on_Hf": 0.5}}, "Si_O_Si_bridges": 42, "oxygens_on_one_Si": 12, "O_O_bonds": 0}, "structure_from_the_learned_potentials": {"cell_angstrom": [10.5, 10.5, 29.0], "elements": "Si O Si O O O O O O Si O O Si O O O Si O O O Si O O O Si O O O O O Si O Si Si Si Si Si Si O O O O O Si Si O O O Si O O Si O Si Si O O Si O Si O O O O Si O O O O O Si O O O O Hf O O O O Hf O O Hf O Hf Hf O O O O O Hf O Hf O Hf O Hf Hf Hf O Hf O Hf O Hf O Hf O O Hf O O Hf O Hf O O O O O O Hf Hf Hf Hf O O O O Hf O O O O O O O O O Hf O O O O Sn O O O Sn O Na O O O O Sn Sn Sn O O Na Sn O", "tags": "110101100111101110000000111110101111000111001001001010011001101110010001122221121222121211112112111212122211222112112211121112211222222211112212111111111111111111111", "positions_angstrom": [[0.247, 4.659, 13.214], [4.032, 0.889, 17.839], [9.562, 9.841, 6.63], [10.49, 8.542, 11.684], [8.583, 8.67, 6.022], [10.161, 5.838, 12.202], [0.868, 3.522, 12.238], [3.155, 3.699, 8.185], [9.185, 4.072, 5.925], [2.955, 6.928, 10.924], [8.641, 10.026, 10.404], [3.167, 10.13, 10.397], [7.173, 7.461, 9.888], [2.905, 9.26, 7.918], [2.05, 7.764, 9.906], [8.614, 7.674, 13.232], [2.226, 9.306, 9.414], [1.441, 1.63, 7.621], [7.373, 2.01, 6.105], [2.531, 6.176, 7.635], [7.741, 3.559, 6.556], [5.068, 5.57, 7.915], [2.299, 7.861, 5.694], [6.284, 1.317, 8.376], [3.23, 0.038, 11.987], [1.569, 2.94, 9.962], [6.477, 8.671, 10.729], [5.654, 3.316, 9.957], [5.987, 1.815, 14.607], [8.574, 0.166, 7.647], [7.373, 1.048, 14.198], [7.752, 3.458, 8.212], [5.385, 8.743, 11.921], [6.858, 2.553, 9.269], [9.047, 3.287, 15.293], [8.49, 0.897, 11.305], [7.122, 0.737, 7.12], [2.515, 6.272, 6.018], [0.587, 4.054, 7.641], [2.668, 1.547, 12.031], [6.498, 4.006, 12.856], [3.592, 5.672, 10.031], [2.121, 0.061, 5.717], [1.067, 1.28, 6.052], [9.471, 7.302, 11.946], [4.037, 5.784, 5.541], [10.129, 0.573, 5.718], [0.751, 9.975, 9.597], [3.575, 5.255, 8.469], [0.416, 9.106, 7.142], [7.565, 0.757, 12.616], [7.108, 8.424, 6.721], [10.297, 3.356, 16.303], [5.492, 5.781, 6.354], [1.964, 9.177, 6.592], [6.42, 6.048, 10.308], [4.838, 10.25, 12.227], [1.657, 3.068, 8.357], [7.347, 8.009, 8.28], [2.22, 2.997, 11.491], [8.677, 7.118, 10.503], [6.373, 9.893, 6.562], [4.22, 7.751, 11.409], [3.533, 3.891, 11.846], [10.233, 9.893, 10.833], [0.985, 2.749, 5.343], [1.237, 5.369, 5.469], [7.993, 2.154, 10.4], [6.233, 7.219, 6.088], [6.572, 4.59, 6.028], [0.334, 4.105, 6.04], [1.382, 4.853, 14.354], [0.521, 9.902, 19.449], [2.296, 8.412, 21.837], [0.533, 3.478, 23.652], [4.045, 7.298, 22.123], [5.791, 5.892, 21.638], [5.902, 9.568, 17.757], [4.065, 9.734, 19.746], [7.549, 0.672, 23.589], [5.027, 0.39, 16.141], [4.041, 3.482, 23.65], [0.54, 0.669, 23.594], [4.039, 2.047, 22.125], [9.488, 7.125, 17.965], [0.545, 7.295, 22.13], [9.505, 5.94, 19.501], [7.537, 3.481, 23.648], [8.938, 4.169, 18.812], [2.287, 7.235, 17.931], [0.571, 7.127, 20.087], [2.304, 9.691, 17.869], [9.287, 4.631, 23.225], [3.718, 4.696, 19.1], [5.557, 5.795, 19.506], [2.283, 0.635, 21.64], [7.53, 8.205, 18.123], [2.141, 2.403, 17.984], [9.198, 0.284, 19.497], [2.287, 4.63, 23.225], [5.736, 0.382, 19.415], [5.789, 3.163, 21.83], [2.262, 6.047, 19.504], [4.037, 5.922, 23.591], [0.535, 2.045, 22.123], [4.051, 8.73, 23.652], [3.989, 8.48, 18.09], [0.787, 4.797, 19.04], [5.79, 4.632, 23.219], [7.545, 8.731, 23.65], [5.796, 8.415, 21.828], [0.472, 8.71, 17.722], [0.518, 1.867, 19.988], [9.288, 5.891, 21.644], [4.228, 2.969, 18.114], [2.241, 6.322, 12.19], [9.298, 9.883, 23.221], [9.298, 8.413, 21.836], [4.699, 5.458, 14.057], [7.433, 9.674, 19.758], [5.595, 7.056, 18.03], [0.55, 8.728, 23.657], [7.586, 3.783, 15.948], [7.589, 2.865, 18.144], [2.385, 0.587, 19.324], [7.54, 2.047, 22.119], [5.798, 9.88, 23.22], [7.534, 6.769, 19.808], [4.015, 7.103, 20.028], [5.792, 0.638, 21.638], [7.536, 5.924, 23.597], [7.545, 7.298, 22.124], [4.042, 0.672, 23.593], [2.286, 3.159, 21.84], [9.294, 0.638, 21.633], [2.281, 5.887, 21.642], [4.15, 1.913, 20.0], [4.18, 9.009, 16.044], [9.262, 1.656, 18.0], [4.428, 3.496, 16.177], [0.539, 5.92, 23.602], [2.296, 9.88, 23.225], [7.451, 1.803, 19.918], [9.287, 3.165, 21.832], [9.405, 4.134, 13.954], [9.058, 9.546, 17.843], [0.249, 3.036, 18.31], [2.388, 9.614, 12.99], [7.517, 7.496, 16.221], [8.694, 1.769, 14.765], [7.295, 8.238, 14.526], [6.182, 1.624, 17.52], [9.178, 4.576, 10.282], [0.614, 9.514, 15.922], [6.053, 4.044, 18.668], [2.099, 7.528, 15.02], [7.012, 10.165, 14.996], [2.876, 6.107, 14.057], [5.347, 4.646, 11.379], [2.383, 9.498, 15.025], [5.813, 8.066, 13.308], [10.108, 0.83, 11.68], [2.073, 2.67, 15.509], [5.771, 3.862, 14.755], [3.322, 0.778, 15.143]]}, "structure_after_r2SCAN": {"cell_angstrom": [10.5, 10.5, 29.0], "elements": "Si O Si O O O O O O Si O O Si O O O Si O O O Si O O O Si O O O O O Si O Si Si Si Si Si Si O O O O O Si Si O O O Si O O Si O Si Si O O Si O Si O O O O Si O O O O O Si O O O O Hf O O O O Hf O O Hf O Hf Hf O O O O O Hf O Hf O Hf O Hf Hf Hf O Hf O Hf O Hf O Hf O O Hf O O Hf O Hf O O O O O O Hf Hf Hf Hf O O O O Hf O O O O O O O O O Hf O O O O Sn O O O Sn O Na O O O O Sn Sn Sn O O Na Sn O", "tags": "110101100111101110000000111110101111000111001001001010011001101110010001122221121222121211112112111212122211222112112211121112211222222211112212111111111111111111111", "positions_angstrom": [[0.311, 4.876, 13.091], [3.856, 1.458, 17.575], [9.562, 9.841, 6.63], [10.516, 8.734, 11.63], [8.583, 8.67, 6.022], [10.197, 6.053, 12.118], [0.868, 3.669, 12.18], [3.155, 3.699, 8.185], [9.185, 4.072, 5.925], [2.932, 7.034, 10.867], [8.626, 10.149, 10.361], [3.155, 10.24, 10.346], [7.143, 7.548, 9.887], [2.905, 9.26, 7.918], [2.013, 7.867, 9.876], [8.69, 7.858, 13.238], [2.203, 9.403, 9.388], [1.441, 1.63, 7.621], [7.373, 2.01, 6.105], [2.531, 6.176, 7.635], [7.741, 3.559, 6.556], [5.068, 5.57, 7.915], [2.299, 7.861, 5.694], [6.284, 1.317, 8.376], [3.2, 0.129, 11.943], [1.543, 2.897, 9.939], [6.398, 8.799, 10.624], [5.616, 3.442, 9.891], [5.948, 2.083, 14.458], [8.574, 0.166, 7.647], [7.342, 1.29, 14.119], [7.752, 3.458, 8.212], [5.354, 8.871, 11.854], [6.801, 2.613, 9.242], [9.008, 3.606, 15.098], [8.462, 1.01, 11.262], [7.122, 0.737, 7.12], [2.515, 6.272, 6.018], [0.587, 4.054, 7.641], [2.548, 1.588, 12.039], [6.607, 4.096, 12.657], [3.609, 5.77, 10.007], [2.121, 0.061, 5.717], [1.067, 1.28, 6.052], [9.498, 7.506, 11.906], [4.037, 5.784, 5.541], [10.129, 0.573, 5.718], [0.743, 10.114, 9.531], [3.575, 5.255, 8.469], [0.416, 9.106, 7.142], [7.562, 0.836, 12.584], [7.108, 8.424, 6.721], [10.26, 3.757, 16.078], [5.492, 5.781, 6.354], [1.964, 9.177, 6.592], [6.415, 6.146, 10.352], [4.813, 10.38, 12.165], [1.657, 3.068, 8.357], [7.347, 8.009, 8.28], [2.172, 3.033, 11.446], [8.634, 7.307, 10.533], [6.373, 9.893, 6.562], [4.18, 7.855, 11.405], [3.508, 3.876, 11.724], [10.227, 10.063, 10.769], [0.985, 2.749, 5.343], [1.237, 5.369, 5.469], [7.901, 2.261, 10.42], [6.233, 7.219, 6.088], [6.572, 4.59, 6.028], [0.334, 4.105, 6.04], [1.404, 5.061, 14.268], [0.409, 10.479, 19.297], [2.165, 9.027, 21.62], [0.402, 4.093, 23.435], [3.914, 7.913, 21.907], [5.659, 6.507, 21.421], [5.767, 10.126, 17.628], [3.928, 10.349, 19.58], [7.418, 1.286, 23.372], [4.9, 0.81, 15.999], [3.91, 4.097, 23.434], [0.408, 1.284, 23.378], [3.907, 2.662, 21.909], [9.356, 7.648, 17.783], [0.414, 7.91, 21.914], [9.366, 6.476, 19.309], [7.405, 4.096, 23.431], [8.823, 4.761, 18.468], [2.137, 7.77, 17.771], [0.434, 7.714, 19.844], [2.173, 10.231, 17.7], [9.156, 5.246, 23.008], [3.603, 5.271, 18.838], [5.426, 6.344, 19.307], [2.152, 1.25, 21.424], [7.412, 8.746, 17.962], [2.025, 2.985, 17.765], [9.092, 0.842, 19.304], [2.155, 5.245, 23.009], [5.626, 0.957, 19.249], [5.657, 3.778, 21.614], [2.126, 6.563, 19.321], [3.906, 6.537, 23.375], [0.403, 2.66, 21.906], [3.92, 9.345, 23.435], [3.846, 8.997, 18.004], [0.64, 5.314, 18.925], [5.658, 5.247, 23.003], [7.413, 9.346, 23.433], [5.664, 9.03, 21.612], [0.366, 9.166, 17.648], [0.392, 2.451, 19.763], [9.156, 6.506, 21.428], [4.122, 3.528, 17.874], [2.2, 6.393, 12.103], [9.166, 10.498, 23.004], [9.167, 9.028, 21.62], [4.727, 5.563, 13.466], [7.321, 10.253, 19.588], [5.465, 7.62, 17.875], [0.418, 9.343, 23.441], [7.555, 4.168, 15.704], [7.455, 3.409, 17.963], [2.255, 1.164, 19.114], [7.409, 2.662, 21.902], [5.666, 10.495, 23.004], [7.406, 7.337, 19.61], [3.867, 7.674, 19.816], [5.661, 1.253, 21.421], [7.404, 6.538, 23.381], [7.413, 7.913, 21.908], [3.91, 1.286, 23.377], [2.155, 3.774, 21.623], [9.162, 1.253, 21.417], [2.15, 6.502, 21.425], [4.048, 2.523, 19.75], [4.114, 9.411, 15.968], [9.128, 2.202, 17.798], [4.366, 4.028, 15.865], [0.408, 6.535, 23.386], [2.165, 10.496, 23.009], [7.325, 2.4, 19.724], [9.156, 3.78, 21.615], [9.392, 4.369, 13.721], [8.96, 10.071, 17.668], [0.128, 3.59, 18.089], [2.385, 9.639, 12.901], [7.35, 7.846, 16.145], [8.644, 2.073, 14.64], [7.339, 8.553, 14.425], [6.022, 2.189, 17.349], [8.442, 4.632, 11.234], [0.565, 9.642, 15.728], [5.938, 4.632, 18.41], [2.386, 7.67, 15.01], [6.992, 10.447, 14.96], [2.938, 6.261, 13.928], [5.248, 4.765, 11.348], [2.356, 9.68, 14.919], [5.865, 8.232, 13.232], [10.082, 0.992, 11.614], [1.954, 2.884, 15.318], [5.81, 4.127, 14.518], [3.227, 1.028, 14.903]]}, "run_times": ["melt and quench of 2 cells with the learned potential PET-MAD, 64 runs (165 atoms): 2,116 to 9,102 s each on 4 vCPUs (AMD EPYC, Intel Xeon).", "r²SCAN relaxation, 128 runs (165 atoms): 138 to 1,027 s each on 16 vCPUs (AMD EPYC, Intel Xeon).", "HSE06 single point, 4 runs (165 atoms): 750 to 912 s each on 16 vCPUs (Intel Xeon)."]}